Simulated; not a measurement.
{"formula": "LiMn2O4", "space_group": "C2/m", "property": "surface energy and band edges", "of": {"face": "(1 0 0)", "terminations": ["Li, with 2 O at 0.74 Å beneath it as cut", "Mn2O4, with Li at 1.19 Å beneath it as cut"]}, "method": {"name": "r²SCAN+U (U = 1.7 eV on Mn) on a slab, with HSE06 for the band edges that are marked so", "program": "dft", "known_error": "Magnets with a gap are untested, and on ten faces of other crystals ionisation energies were on average 0.8 eV too low in r²SCAN and 0.4 eV off in HSE06, and up to 1.7 and 1.1 too low. No slab in those tests had a U."}, "notes": ["The slab was started in the crystal's magnetic order, and no other was tried at the face.", "The band edges are the crystal's own, and leave out the face's states in the gap, which either side may hold.", "The moments are sizes, for each element's outermost atoms, however deep those lie. Each is within a sphere whose radius is about 0.4 of its atom's shortest bond, so a change in that bond at the face changes the value by that alone.", "The cut breaks 12.3 Mn–O (1.94 to 2.20 Å) and 6.1 Li–O (1.98 to 1.99 Å) bonds per nm², for the two new faces together.", "The slab's two sides differ, so its energy and stress are their means, and any pair of numbers is in the order of the terminations.", "The slab is bare and stoichiometric. A learned potential (PET-OMat) chose its cut and starting positions, from which r²SCAN+U relaxed it, with its middle held. A reconstruction may have been missed.", "The remaining notes are on the crystal's structure and ground state.", "In our tests on oxides, the gap in r²SCAN with a U missed measured ones by 0.5 eV on average, and was about as often too wide as too narrow.", "r²SCAN+U can choose the wrong magnetic order, or give one to a crystal that really has none.", "With a U, an order of the d orbitals can distort a crystal far more than it really does."], "caution": "Some of these results are doubtful; see the notes after them.", "values": {"mean_surface_energy_J_per_m2": 0.81, "ionisation_energy_eV": [4.78, 6.39], "electron_affinity_eV": [3.99, 5.6], "ionisation_energy_hse06_eV": [5.66, 7.3], "electron_affinity_hse06_eV": [3.56, 5.21], "filled_surface_states_above_valence_top_eV": 0.21, "mean_tensile_surface_stress_averaged_over_directions_N_per_m": -0.2, "outer_atoms_move_out_from_slab_middle_A": [{"Li": -0.85}, {"O": {"least": -0.46, "greatest": 0.03}, "Mn": -0.15}], "moment_within_spheres_of_topmost_atoms_μB": [{"Mn": 3.21}, {"Mn": 3.2}], "their_moment_within_spheres_in_the_crystal_μB": [{"Mn": 3.34}, {"Mn": 2.65}]}, "structure": {"cell": {"a": 10.359, "b": 5.682, "c": 5.727, "beta": 123.2}, "sites": [["Li", "4i", 0.3878, 0, 0.6369], ["Mn", "2a", 0, 0, 0], ["Mn", "2c", 0, 0, 0.5], ["Mn", "4e", 0.25, 0.25, 0], ["O", "4i", 0.2518, 0, 0.2223], ["O", "4i", 0.2529, 0, 0.7818], ["O", "8j", 0.0271, 0.2264, 0.7763]], "relaxed_in": "r²SCAN+U (U = 1.7 eV on Mn)", "starting_structure": "a measured one from the Crystallography Open Database", "slab": {"atoms": 70, "thickness_A": 21.7, "surface_cell": {"a": 5.68, "b": 5.73, "gamma": 90.0}}}, "ground_state": {"method": "r²SCAN+U", "program": "dft", "energy_above_hull_meV_per_atom": 3, "magnetic_order": "ferrimagnetic"}, "notes_on_the_results": {"notes": ["Relaxing moves Li atoms by up to 1.3 Å, so the values are of a face that has rearranged, and may no longer end as it was cut.", "In HSE06 the crystal and the slab may have their open shells in different states, so its band edges are less sure.", "In the slab's middle, the orbitals that have a U started from the crystal's own filling. Near its faces they went on from a thinner slab's, which had started from that too. The free atoms were slightly shaken. Some or all of the outer Mn ions ended in another filling than the crystal's. The outer ions' other fillings weren't searched, and one may lie lower.", "Another cut of this face, which the learned potential puts about as low or lower, wasn't calculated to the end or failed a check.", "The remaining notes are on the crystal's structure and ground state.", "The crystal's structure is within 0.1 Å of space group Imma.", "The crystal's relaxation began in space group Fd-3m with 14 atoms in the primitive cell, and didn't keep that symmetry."]}, "run_times": {"this_property": ["The learned potential PET-OMat, first guess at the structure, which DFT may not use (14 atoms): 11 s on 4 vCPUs (AMD EPYC).", "The learned potential PET-OMat, screening and relaxations of candidate slabs, 3 runs (at most 96 atoms): from 1.9 min (1 face) to 8.1 min (12 faces) on 16 vCPUs, summing to 12 min.", "r²SCAN+U single point, 26 runs (spin-polarised): from 10 s (14 atoms, 200 k-points) to 58 min (140 atoms, 16 k-points, cell with vacuum) on 16 vCPUs, summing to 2.1 h.", "r²SCAN+U single point (140 atoms, 49 k-points, spin-polarised, cell with vacuum): 19 min on 32 vCPUs (Intel Xeon).", "r²SCAN+U relaxation in a fixed cell, 14 runs (spin-polarised): from 49 s (14 atoms, 200 k-points, 8 steps) to 43 min (140 atoms, 12 k-points, cell with vacuum, 9 steps) on 16 vCPUs (Intel Xeon), summing to 1.9 h.", "r²SCAN+U single point with band energies, 4 runs (spin-polarised, cell with vacuum): from 6.2 min (70 atoms, 25 k-points, bands at 38 k-points) to 21 min (140 atoms, 15 k-points, bands at 22 k-points) on 16 vCPUs, summing to 43 min.", "r²SCAN+U single point with band energies, 2 runs (14 atoms, bands at 1 k-point, spin-polarised): 13 s (48 k-points) and 20 s (5×5×5 k-mesh) on 4 vCPUs (Intel Xeon).", "HSE06 single point with band energies (14 atoms, 48 k-points, bands at 5 k-points, spin-polarised): 26 s on 16 vCPUs (AMD EPYC).", "HSE06 single point, 2 runs (42 atoms, 9 k-points, spin-polarised, cell with vacuum): 17 to 31 min each on 16 vCPUs (Intel Xeon).", "HSE06 single point, 2 runs (84 atoms, 6 k-points, spin-polarised, cell with vacuum): 85 min to 1.8 h each on 32 vCPUs (Intel Xeon).", "Together these used 206 vCPU-hours.", "These runs were for 6 cuts of its faces together."]}}